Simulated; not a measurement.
{"formula": "LiFePO4", "space_group": "Pnma", "property": "altermagnetism and spin splitting", "method": {"name": "r²SCAN+U (U = 2.5 eV on Fe)", "program": "dft", "known_error": "Its classing of a given order agreed with a second analysis for all 137 antiferromagnets in our tests, and r²SCAN overstated the largest splitting by 40% in the one metal that we set against photoemission (Yang et al., arXiv:2405.12575)."}, "notes": ["These values belong to the calculated collinear order, which may well not be the real one, and another order would have others.", "The remaining notes are on the crystal's structure and ground state.", "In our tests on oxides, the gap in r²SCAN with a U missed measured ones by 0.5 eV on average, and was about as often too wide as too narrow.", "r²SCAN+U can choose the wrong magnetic order, or give one to a crystal that really has none."], "caution": "Some of these results are doubtful; see the notes after them.", "structure": {"cell": {"a": 10.16, "b": 6.158, "c": 4.757}, "sites": [["Li", "4c", 0.2127, 0.25, 0.493], ["Fe", "4a", 0, 0, 0], ["P", "4c", 0.4021, 0.25, 0.9228], ["O", "4c", 0.0449, 0.25, 0.71], ["O", "4c", 0.4111, 0.25, 0.2483], ["O", "8d", 0.1625, 0.5447, 0.3045]], "relaxed_in": "r²SCAN+U (U = 2.5 eV on Fe)", "starting_structure": "a calculated one from the Materials Project"}, "values": {"is_altermagnet": true, "largest_spin_moment_within_a_sphere_μB": 3.49, "wave_type": "d", "mean_splitting_in_the_top_1_eV_of_filled_states_eV": 0.002, "mean_splitting_in_the_bottom_1_eV_of_empty_states_eV": 0.002, "largest_splitting_in_those_filled_states_eV": 0.015, "is_clearly_below_other_sorts_of_order": false, "best_other_order_less_best_altermagnet_meV_per_magnetic_atom": 0.1}, "measured": ["Measured: ordered moment 3.93 μB (olivine, single crystal, for Fe, 10 K, single-crystal neutron diffraction).", "Measured: ordered moment 4.09 μB (olivine, orthorhombic, for Fe, quoted from earlier work)."], "ground_state": {"method": "r²SCAN+U", "program": "dft", "energy_above_hull_meV_per_atom": 65, "magnetic_order": "antiferromagnetic"}, "notes_on_the_results": {"notes": ["In the calculated order, spins are opposed in all of the Fe–Fe pairs at 3.08 Å. The real crystal's pattern can be another.", "It is an altermagnet, of d-wave type. No translation or inversion takes one spin's atoms to the other's, but a twofold screw rotation does. So the two spins' bands are split, with a sign that changes across two surfaces through Γ. Of the orders that were searched, the best that isn't an altermagnet lies within 0.5 meV per Fe of it, which is too close to rank. That compares the best order of each sort on the structure and k-points of the search's rougher runs, and so leaves out what each gains by relaxing. An order that alternates from cell to cell is no altermagnet. For each of the 7 distinct ways to double the cell, the one that is most like this order was also run, with no atom moved from this order's own relaxed structure. The lowest of those, which alternates across the (100) planes, lies within 0.5 meV per Fe of it, which is too close to rank. The energy that is given for the best other order counts the lowest of the doubled cells too.", "The splittings leave out spin–orbit coupling, and are between each band and the same band of the other spin at its k-point. A mean splitting is over a mesh of 251 k-points that is skewed to keep off the planes where symmetry allows no splitting. The largest splitting found in the top 1 eV of the filled states is 0.015 eV, between −0.85 and −0.84 eV from the valence top, at a point near k = (0.33, 0.2, 0). Bands are paired in order of energy, which understates a splitting where they cross. Here k is in the reciprocal axes of the conventional cell.", "The remaining notes are on the crystal's structure and ground state.", "The crystal lies 65 meV per atom above another structure of this formula, a measured one (COD 4001845) in space group Pnma too but with its atoms arranged differently.", "In rougher runs, whose k-points may differ, another magnetic order lies only 1.6 meV per Fe above the one that is given, and has a gap in r²SCAN+U that is about 0.5 eV narrower."]}, "run_times": {"this_property": ["r²SCAN+U single point with band energies (28 atoms, 120 k-points, bands at 125 k-points, spin-polarised): 40 s on 16 vCPUs (AMD EPYC).", "r²SCAN+U single point, 8 runs (spin-polarised): from 11 s (28 atoms, 96 k-points) to 58 s (56 atoms, 48 k-points) on 16 vCPUs (AMD EPYC), summing to 5.6 min.", "Together these used 1.7 vCPU-hours."]}}